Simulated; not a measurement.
{"formula": "PtSi3P2", "space_group": "P1", "property": "Bader charges", "method": {"name": "r²SCAN, with Bader's analysis of the density", "program": "our DFT code", "known_error": "In our tests on over 100 crystals, our DFT code's and VASP's mean charges of an element differed by 0.01 e in the median, and by about 0.3 e at most, in perchlorates, where our DFT code's match a calculation with all the electrons."}, "notes": ["Sites are numbered by element in the order of the structure's list, and are given only where an element's atoms differ by 0.05 e or more.", "A Bader charge is not an oxidation state: in a salt it's usually smaller, and in an alloy it also counts how the atoms share the space.", "Our own script averages the atoms' charges, and gives any maximum of the density on a bond between two like atoms of a non-metal or metalloid to those atoms.", "The values leave out spin–orbit coupling."], "structure": {"cell": {"a": 4.867, "b": 5.502, "c": 8.104, "alpha": 91.51, "beta": 93.48, "gamma": 108.03}, "sites": [["Pt", "1a", 0, 0, 0], ["Pt", "1a", 0.1471, 0.283, 0.442], ["Si", "1a", 0.2045, 0.7375, 0.8379], ["Si", "1a", 0.3245, 0.0389, 0.2457], ["Si", "1a", 0.5012, 0.3093, 0.6743], ["Si", "1a", 0.7083, 0.6156, 0.1107], ["Si", "1a", 0.8134, 0.2471, 0.1961], ["Si", "1a", 0.8156, 0.8932, 0.5152], ["P", "1a", 0.339, 0.403, 0.9204], ["P", "1a", 0.4431, 0.682, 0.3273], ["P", "1a", 0.6424, 0.9779, 0.7593], ["P", "1a", 0.9427, 0.5555, 0.6046]], "relaxed_in": "r²SCAN", "starting_structure": "a calculated one from the Materials Project"}, "values": {"mean_charges_e": {"Pt": -1.27, "Si": 1.36, "P": -1.41}, "charges_of_unlike_sites_e": {"Si1": 1.74, "Si2": 1.13, "Si3": 1.64, "Si4": 1.15, "Si5": 0.68, "Si6": 1.84, "P1": -1.4, "P2": -1.34, "P3": -1.44, "P4": -1.45}, "mean_basin_volumes_Å3": {"Pt": 23.0, "Si": 11.6, "P": 22.5}}, "ground_state": {"method": "r²SCAN", "program": "our DFT code", "energy_above_hull_meV_per_atom": 0, "magnetic_order": "none"}, "notes_on_the_results": {"notes": ["The remaining notes are on the crystal's structure and ground state.", "At its size, the gap in r²SCAN is typically 20 to 40% too narrow, by our tests, and can be under half the real one."]}, "run_times": {"this_property": ["Our DFT code, r²SCAN single point with Bader charges (12 atoms, 192 k-points): 7 s on 16 vCPUs (AMD EPYC)."]}}